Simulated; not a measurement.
{"formula": "BiCu2AlSe4", "space_group": "I-42m", "property": "Seebeck coefficient against doping and temperature", "of": {"carriers": "holes"}, "method": {"name": "Boltzmann equation at a constant relaxation time, on HSE06's bands with spin–orbit coupling, as our own script fitted them to its levels and r²SCAN's", "program": "The DFT code and BoltzTraP2 26.3.1", "known_error": "In our tests on five undoped semimetals at 300 K, it had the wrong sign in two, and missed the measured coefficients by 8 to 79 μV/K, while it gave another, Fe₂VAl, a false gap of about 1 eV. In later tests with the DFT code on ScAs and WSi₂, whose bands overlap by over 1 eV, it had the right signs, and missed their small coefficients by up to 7 μV/K. In our tests on 16 doped crystals with gaps under 1 eV in r²SCAN, it missed 66 measured coefficients by 20 μV/K in the median, and nine in ten by under 70."}, "notes": ["BoltzTraP2 interpolated the bands from 282 k-points that symmetry leaves distinct, and misses further points near the edges by about 2 meV.", "Each mass is that of one parabolic band with as many holes and the same conductivity or Seebeck coefficient. Those are of the holes alone, and count the undoped crystal's own among them.", "While one sign of carrier conducts, the coefficient depends on how the relaxation time changes with energy, and not on its length. The second set of values has scattering in proportion to the density of states, which in doped crystals missed measurements by more, nearly always falling short, and sometimes had the wrong sign.", "The highest power factor is sought among the dopings of 10¹⁷ to 10²¹ per cm³ that give the coefficient the carriers' own sign, and leave the Fermi level within 0.5 eV of the gap.", "Doping only moves the Fermi level in the static crystal's bands, which is crude at 10²¹ per cm³. Phonon drag and polarons are left out, and whether the crystal can be so doped or so heated isn't calculated.", "The remaining notes are on the crystal's structure and ground state.", "The ground state's two gaps alone don't show whether spin–orbit coupling has inverted the bands.", "r²SCAN+rVV10 puts Cu's and Ag's filled d levels too high, so such a compound's gap is typically 0.6 to 1.1 eV too narrow, and can close.", "With spin–orbit coupling a gap in r²SCAN+rVV10 is usually too narrow, unless the bands are inverted, so it needn't be nearer the real one than the gap without."], "caution": "Some of these results are doubtful; see the notes after them.", "structure": {"cell": {"a": 5.896, "c": 11.106}, "sites": [["Bi", "2a", 0, 0, 0], ["Cu", "4d", 0, 0.5, 0.25], ["Al", "2b", 0, 0, 0.5], ["Se", "8i", 0.2176, 0.2176, 0.359]], "relaxed_in": "r²SCAN+rVV10", "starting_structure": "a calculated one from the Alexandria database"}, "values": {"net_doping_per_cm3": [1e+18, 1e+19, 1e+20, 1e+21], "seebeck_coefficient_microvolt_per_K": {"300 K": [549, 353, 170, 46], "600 K": [209, 394, 249, 86], "900 K": [105, 184, 278, 114]}, "seebeck_coefficient_with_scattering_by_density_of_states_microvolt_per_K": {"300 K": [488, 293, 119, 37], "600 K": [-26, 292, 202, 63], "900 K": [-90, -16, 213, 83]}, "seebeck_coefficient_by_axis_microvolt_per_K": {"a": {"300 K": [552, 356, 173, 47], "600 K": [240, 402, 252, 86], "900 K": [128, 204, 281, 112]}, "c": {"300 K": [506, 310, 117, -3], "600 K": [-140, 231, 177, 102], "900 K": [-168, -107, 199, 186]}}, "conductivity_over_relaxation_time_1e18_per_ohm_m_s": {"300 K": [0.055, 0.55, 5.2, 40], "600 K": [0.23, 0.53, 4.7, 40], "900 K": [1.2, 1.3, 4.5, 38]}, "conductivity_over_relaxation_time_by_axis_1e18_per_ohm_m_s": {"a": {"300 K": [0.077, 0.77, 7.4, 60], "600 K": [0.32, 0.76, 6.8, 59], "900 K": [1.7, 1.9, 6.5, 55]}, "c": {"300 K": [0.011, 0.11, 0.87, 1.3], "600 K": [0.056, 0.075, 0.52, 1.8], "900 K": [0.29, 0.26, 0.42, 2.5]}}, "undoped_seebeck_coefficient_microvolt_per_K": {"300 K": 234, "600 K": 138, "900 K": 95}, "undoped_seebeck_coefficient_with_scattering_by_density_of_states_microvolt_per_K": {"300 K": -2, "600 K": -95, "900 K": -97}, "undoped_seebeck_coefficient_by_axis_microvolt_per_K": {"a": {"300 K": 283, "600 K": 171, "900 K": 119}, "c": {"300 K": -174, "600 K": -199, "900 K": -173}}, "undoped_conductivity_over_relaxation_time_1e18_per_ohm_m_s": {"300 K": 0.0022, "600 K": 0.22, "900 K": 1.2}, "undoped_conductivity_over_relaxation_time_by_axis_1e18_per_ohm_m_s": {"a": {"300 K": 0.003, "600 K": 0.3, "900 K": 1.7}, "c": {"300 K": 0.00073, "600 K": 0.059, "900 K": 0.29}}, "undoped_carriers_of_each_sign_per_cm3": {"300 K": 2.5e+16, "600 K": 2.7e+18, "900 K": 1.6e+19}, "fermi_level_below_the_valence_band_top_eV": {"300 K": [-0.1, -0.04, 0.03, 0.2], "600 K": [-0.2, -0.14, -0.01, 0.19], "900 K": [-0.22, -0.2, -0.07, 0.18]}, "conductivity_mass_in_electron_masses": {"300 K": [0.51, 0.52, 0.54, 0.7], "600 K": [0.59, 0.59, 0.6, 0.71], "900 K": [0.65, 0.65, 0.66, 0.75]}, "seebeck_mass_in_electron_masses": {"300 K": [1.5, 1.5, 1.6, 1.6], "600 K": [1.6, 1.6, 1.6, 1.5], "900 K": [1.5, 1.5, 1.5, 1.4]}, "highest_power_factor_over_relaxation_time_1e10_W_per_m_K2_s": {"300 K": 15, "600 K": 36, "900 K": 55}, "doping_at_that_power_factor_per_cm3": {"300 K": 2e+20, "600 K": 3e+20, "900 K": 5e+20}, "seebeck_coefficient_at_that_power_factor_microvolt_per_K": {"300 K": 141, "600 K": 155, "900 K": 162}, "gap_of_these_bands_eV": 0.38}, "ground_state": {"method": "r²SCAN+rVV10", "program": "dft", "energy_above_hull_meV_per_atom": 87, "magnetic_order": "none"}, "notes_on_the_results": {"notes": ["The bands are r²SCAN's, corrected by a fit to HSE06's own levels at 39 k-points. Near the edges the fit misses a point that is left out of it by about 5 meV, on average.", "The bands have a gap of 0.38 eV, against a gap of 0.14 eV in r²SCAN with spin–orbit coupling. HSE06 was made self-consistent on a thin k-mesh, which can widen a narrow gap by about 0.05 eV.", "Within 0.3 eV of their top, the valence bands have maxima at the zone-boundary point k = (0.5, 0, 0.5) (4 valleys). Here k is in the reciprocal axes of the conventional cell. Valleys with a barrier of under 15 meV between them count as one.", "The undoped crystal's own electrons and holes change the coefficient by 10 μV/K or more up to 10¹⁹ per cm³ at 600 K and up to 10²⁰ at 900 K, and the second set's often at heavier doping and lower temperature too. Those values hang on the gap, and on giving electrons and holes the same relaxation time.", "The undoped values hang on the gap, and the coefficient above all on the assumption that electrons and holes have the same relaxation time. At 300, 600 and 900 K the two sets disagree even in its sign, so the bands alone don't settle it. At 300 K they hold only for a perfect crystal, since a real one's defects can outnumber so few carriers.", "The values without an axis are for grains of all orientations side by side. It can conduct under 5% as well along c as it does at best, so the coefficient there is of little use, and a few carriers of the other sign can set it."]}, "run_times": {"this_property": ["r²SCAN single point, 2 runs (8 atoms): 10 s (75 k-points) and 14 s (200 k-points) on 4 vCPUs (AMD EPYC).", "r²SCAN single point with band energies, 2 runs (8 atoms, 147 k-points): 9 s (bands at 11 k-points) and 25 s (bands at 70 k-points) on 4 vCPUs (AMD EPYC).", "r²SCAN+SOC single point with band energies, 7 runs (8 atoms, 5×5×5 k-mesh): from 10 s (bands at 27 k-points) to 79 s (bands at 65 k-points) on 16 vCPUs, summing to 3.5 min.", "r²SCAN+SOC single point with band energies, 2 runs (8 atoms, 5×5×5 k-mesh): 54 s (bands at 4 k-points) and 56 s (bands at 5 k-points) on 4 vCPUs (Intel Xeon).", "Gaussian-process model of a hybrid's correction to the bands, 3 runs: 1 s each on 4 vCPUs (AMD EPYC), summing to 3 s.", "HSE06+SOC single point with band energies, 2 runs (8 atoms, 16 k-points, light settings): 3.2 min (bands at 19 k-points) and 3.2 min (bands at 15 k-points) on 16 vCPUs (Intel Xeon).", "BoltzTraP2, band interpolation and Boltzmann transport (8 atoms, 10 bands, 282 irreducible k-points): 6 s on 4 vCPUs (AMD EPYC).", "BoltzTraP2, band interpolation and search for valleys (8 atoms, 10 bands, 282 irreducible k-points): 5 s on 4 vCPUs (AMD EPYC).", "Together these used 2.9 vCPU-hours."]}}